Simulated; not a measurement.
{"formula": "Sr3Au2Ga4", "space_group": "C2/m", "property": "electric field gradients and quadrupole couplings", "method": {"name": "r²SCAN", "program": "dft", "known_error": "These runs use's own PAW data, which differ from the ground state's."}, "notes": ["The gradients are for atoms at rest. Vzz is the tensor's principal value of largest size. A coupling is the size of eQVzz/h, for the isotope's tabulated quadrupole moment Q (Stone, IAEA, INDC(NDS)-0833, 2021). A site's number counts its element's sites in the structure's order.", "Spin–orbit coupling is left out, which can move the gradients at and beside Au. In our tests it moved some heavy elements' by next to nothing, and Bi's in Bi₂Se₃ by over half."], "caution": "Some of these results are doubtful; see the notes after them.", "structure": {"cell": {"a": 11.804, "b": 4.417, "c": 8.99, "beta": 102.82}, "sites": [["Sr", "2a", 0, 0, 0], ["Sr", "4i", 0.3279, 0, 0.336], ["Au", "4i", 0.3891, 0, 0.7237], ["Ga", "4i", 0.0482, 0, 0.3862], ["Ga", "4i", 0.2726, 0, 0.9418]], "relaxed_in": "r²SCAN", "starting_structure": "a calculated one from the Alexandria database"}, "values": {"sites": {"Sr1": {"Vzz_1e21_V_per_m2": 2.44, "asymmetry": 0.65, "isotope": "87Sr", "quadrupole_coupling_size_MHz": 18.0, "highest_NQR_line_MHz": 2.89}, "Sr2": {"Vzz_1e21_V_per_m2": 1.55, "asymmetry": 0.95, "isotope": "87Sr", "quadrupole_coupling_size_MHz": 11.4, "highest_NQR_line_MHz": 1.76}, "Au": {"Vzz_1e21_V_per_m2": 38.2, "asymmetry": 0.35, "Vzz_axis": "at 89° to its shortest bond (to Ga)", "isotope": "197Au", "quadrupole_coupling_size_MHz": 505, "highest_NQR_line_MHz": 257}, "Ga1": {"Vzz_1e21_V_per_m2": 6.9, "asymmetry": 0.39, "isotope": "69Ga", "quadrupole_coupling_size_MHz": 28.5, "highest_NQR_line_MHz": 14.6}, "Ga2": {"Vzz_1e21_V_per_m2": 7.69, "asymmetry": 0.13, "isotope": "69Ga", "quadrupole_coupling_size_MHz": 31.8, "highest_NQR_line_MHz": 15.9}}}, "ground_state": {"method": "r²SCAN", "program": "dft", "energy_above_hull_meV_per_atom": 23, "magnetic_order": "none"}, "notes_on_the_results": {"notes": ["By Löwdin's projections in the DFT code, Au's d orbitals hold 9.61 electrons, and dxy + dx²−y² − (dxz + dyz)/2 − dz² is −0.06, with z along the axis of Vzz. These counts move charge from anions to cations, so they compare only between sites with like neighbours, and to about 0.03 electron. A positive imbalance makes Vzz more positive, but uneven p orbitals, which aren't counted, often outweigh it.", "The gradient at Au is less sure than the known error says. Those of linear gold(I) were 11 to 38% too small, and those of square-planar gold(III) up to 1.9 mm/s off, most of all where the measured one is near zero.", "At Sr1, Sr2, Ga1 and Ga2, a coarser mesh of k-points may change the gradient by up to a quarter, or by 0.04 × 10²¹ V/m² where it is small.", "Where the asymmetry is near 1, Vzz's sign and axis say little."]}, "run_times": {"this_property": ["r²SCAN single point with electric field gradients (9 atoms, 1,920 k-points): 68 s on 16 vCPUs (Intel Xeon).", "r²SCAN single point with electric field gradients on a coarser k-mesh as a check (9 atoms, 810 k-points): 2.1 min on 4 vCPUs (Intel Xeon).", "r²SCAN single point (9 atoms, 450 k-points): 19 s on 16 vCPUs (AMD EPYC).", "Together these used 32 vCPU-minutes."]}}